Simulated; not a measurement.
{"formula": "CaCo4Sb12", "space_group": "Im-3", "property": "orbital make-up of the electronic states", "method": {"name": "r²SCAN, with Löwdin's projections of the states", "program": "our DFT code", "known_error": "In our tests on 61 crystals, our DFT code and VASP agreed within 0.05 eV on a centre and 1 point on a share nine times in ten, but another choice of orbitals often changes a share by 10 to 60% of itself, and typically moves a centre by 0.1 eV, or by 0.3 for an early metal's d and 0.7 for a metal's p."}, "notes": ["Our DFT code projects the states on free atoms' orbitals, made orthogonal by Löwdin's method, and our own script averages over energy, so counts and shares are approximate.", "A shell's centre is the mean energy of the middle 80% of its filled states, over all its element's atoms, and its marks are the means around their 10% and 90% points. Its count includes its share of the bonds, so a formally empty shell has one too.", "Energies are from the Fermi level, and states are counted down to −12 eV, or −17 for Sb 5s and Sb 5p. A shell may have gaps between its marks, so its centre is a mean and needn't be a level. Weight in a distant band can pull a mark far out, and the centre too.", "Densities of states are of both spins, and are converged to about 5%, except beside narrow peaks and in dips. Those at the Fermi level are averaged over about 0.1 eV, so beside a steep edge they take in its tail.", "The rest of the states lies in shells that aren't named, such as most elements' outer s, or in no orbital, as between the atoms. Most metals' empty p shells aren't projected on, so their neighbours' counts and shares take in part of that weight.", "The empty d shell of Ca is projected on for the shares, and not for the counts.", "The d shell of Ca is wide enough to take in part of the neighbours' states, so its weight at the Fermi level can be too high.", "These states are calculated without spin–orbit coupling, which would split Sb 5p.", "The remaining notes are on the crystal's structure and ground state.", "r²SCAN puts the magnetic metals Cr, Fe and Co too low in energy beside many of their compounds, so one that has been made can seem unstable, most of all where that element is among its competing phases."], "caution": "The crystal's structure or ground state is in some doubt; see the notes after the results.", "values": {"filled_shells": {"Co 3d": {"electrons_per_atom": 8.0, "centre_eV": -2.19, "lower_mark_eV": -3.8, "upper_mark_eV": -1.3}, "Sb 5s": {"electrons_per_atom": 1.7, "centre_eV": -9.81, "lower_mark_eV": -12.2, "upper_mark_eV": -5.1}, "Sb 5p": {"electrons_per_atom": 3.4, "centre_eV": -3.69, "lower_mark_eV": -7.8, "upper_mark_eV": -1.4}}, "states_at_the_fermi_level_per_eV_per_atom": 0.39, "mean_states_per_eV_per_atom_in_ranges_from_the_fermi_level": {"−1.5 to 0 eV": 0.44, "−0.3 to 0 eV": 0.26, "0 to 0.3 eV": 0.51, "0 to 1.5 eV": 0.61}, "shares_at_the_fermi_level_percent": {"Sb 5p": 40, "Co 3d": 36, "Sb 5s": 14, "Ca 3d": 3, "the rest": 7}, "states_at_the_fermi_level_per_eV_per_atom_of_its_element": {"Ca 3d": 0.22, "Co 3d": 0.6, "Sb 5s": 0.075, "Sb 5p": 0.22}}, "structure": {"cell": {"a": 9.15}, "sites": [["Ca", "2a", 0, 0, 0], ["Co", "8c", 0.25, 0.25, 0.25], ["Sb", "24g", 0, 0.1602, 0.3354]], "relaxed_in": "r²SCAN", "starting_structure": "a calculated one from the Alexandria database"}, "ground_state": {"method": "r²SCAN", "program": "our DFT code", "energy_above_hull_meV_per_atom": 56, "magnetic_order": "ferromagnetic"}, "notes_on_the_results": {"notes": ["Within 1.5 eV of the Fermi level the density of states, per eV and atom and averaged over about 0.1 eV, is highest (1.30) at −1.40 eV. Unaveraged, it is under 0.002, as in a gap or a very light band, from about −0.79 to −0.49 eV.", "The remaining notes are on the crystal's structure and ground state.", "DFT often gives a metal weak moments that the real one lacks, so this one's may not be real."]}, "run_times": {"this_property": ["Our DFT code, r²SCAN single point with density of states, 2 runs (17 atoms, 6×6×6 k-mesh, 10×10×10 k-mesh for the density of states, spin-polarised): 65 to 67 s each on 16 vCPUs (AMD EPYC).", "Of these, the runs added for the analysis of the shells (methods run: r²SCAN) used 18 vCPU-minutes.", "Of these, the runs added for the analysis of the Fermi level (methods run: r²SCAN) used 17 vCPU-minutes.", "A calculation may also rest on runs that weren't added for it."]}}